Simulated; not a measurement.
{"material": "amorphous Hf₂Nb₂O₉ on GaN", "family": "amorphous insulators on GaN and silicon carbide", "design": {"channel": "GaN", "host": "Hf", "guest": "Nb", "share": 0.5, "nitrogen": 0}, "what": "one periodic stack of amorphous Hf₂Nb₂O₉ and GaN(0001), with two interfaces", "formula": "Ga120Hf16Nb16H18N120O81", "method": "Quenched from the melt with the learned potential PET-MAD, and partly relaxed in r²SCAN with the channel's inner planes held. The barriers use this stack's line-up, HSE06 edges for the channel, and dielectric-dependent PBE0 edges for the vibrating glass. The channel is two mirrored halves, whose backs are capped with hydrogen and face each other across a gap.", "check_against_measurements": {"summary": "Barriers for holes were compared with 18 photoemission values from three groups, mostly of simple oxides on GaN. A change of insulator within one group's values was 0.63 eV off, against 1.03 eV for predicting no change, but among the metal oxides alone it was hardly better than predicting no change. Barriers for electrons failed the same check (1.6 eV off, no better than no change), and oxynitrides, the interface's own dipole and the other properties are unchecked.", "properties": {"barrier for holes": {"bar": "missed, with an error in a change of 0.63 eV, where 0.5 was allowed and predicting no change gives 1.03", "least_change_taken_as_resolved": "0.65 eV"}}, "failed": {"barrier for electrons": "an error in a change of 1.63 eV, against a bar of 0.50 and 1.60 for predicting no change"}}, "known_limit": "Against 12 measured cases on GaN and SiC, ten of this method's conduction edges were within about 0.8 eV, as often high as low. MgO's was about 3 eV too low, and that of an oxide of Al and Ti 1.5 eV too high. So a change in the barrier for electrons between insulators was no better than predicting none.", "caveats": ["By our own rule, a cell is partly crystallised if its cations' strongest Bragg peak is over half a perfect crystal's. Glassy ones have 0.15 to 0.4 of it, and some lie between.", "The hybrid's gaps of these glasses can miss those of real films by about 2 eV either way. Silica's is 9.9 eV against a measured 8.9 (Afanas'ev and Stesmans, 2000), and MgO's barriers on GaN are 2.3 eV for holes and 0.1 for electrons, against a measured 1.2 and 2.8 (Supardan and colleagues, 2019)."], "against_photoemission": "This very pair wasn't compared. In the check's HfO₂ on GaN, the barrier for holes is 0.31 eV above the median of 2 series of measurements (whose values span 1.3 eV). This design may miss by another amount.", "quench_ps": 13.8, "partly_crystallised": false, "strongest_bragg_peak_of_the_cations": 0.219, "barriers_ev": {"electrons": 1.868, "holes": 0.47}, "r2scan_gap_at_one_k_point_ev": 2.04, "largest_force_left_ev_angstrom": 0.115, "structure_from_learned_potential": {"lattice_angstrom": [[9.567, 5.524, 0.0], [-9.567, 5.524, 0.0], [0.0, 0.0, 46.154]], "sites_fractional": [["Ga", 0.9911, 0.49, 0.6123], ["Ga", 0.1641, 0.8305, 0.6084], ["Ga", 0.994, 0.9937, 0.6064], ["Ga", 0.167, 0.3293, 0.6088], ["Ga", 0.3315, 0.6626, 0.6012], ["Ga", 0.3224, 0.1559, 0.6119], ["Ga", 0.5011, 0.4973, 0.6076], ["Ga", 0.6655, 0.8242, 0.6094], ["Ga", 0.5022, 0.9957, 0.6096], ["Ga", 0.6637, 0.3308, 0.6014], ["Ga", 0.8349, 0.6677, 0.607], ["Ga", 0.8364, 0.1639, 0.6051], ["N", 0.1602, 0.659, 0.5964], ["N", 0.3357, 0.997, 0.5959], ["N", 0.1636, 0.1624, 0.5943], ["N", 0.3341, 0.4968, 0.5938], ["N", 0.5, 0.8293, 0.5942], ["N", 0.491, 0.3228, 0.5954], ["N", 0.6655, 0.661, 0.5927], ["N", 0.8268, 0.9918, 0.5933], ["N", 0.6659, 0.1643, 0.5938], ["N", 0.8325, 0.4971, 0.5943], ["N", 0.0011, 0.8305, 0.5926], ["N", 0.0036, 0.3348, 0.5946], ["Ga", 0.1638, 0.6657, 0.5518], ["Ga", 0.334, 0.0003, 0.5528], ["Ga", 0.1665, 0.166, 0.552], ["Ga", 0.3334, 0.4981, 0.5509], ["Ga", 0.5021, 0.8345, 0.5513], ["Ga", 0.4968, 0.3314, 0.5515], ["Ga", 0.6668, 0.6666, 0.5513], ["Ga", 0.8325, 0.9979, 0.5513], ["Ga", 0.6663, 0.165, 0.5508], ["Ga", 0.835, 0.5014, 0.5513], ["Ga", 0.0001, 0.8333, 0.5511], ["Ga", 0.0016, 0.3348, 0.5521], ["N", 0.0, 0.5, 0.5378], ["N", 0.1667, 0.8333, 0.5378], ["N", 0.0, 0.0, 0.5378], ["N", 0.1667, 0.3333, 0.5378], ["N", 0.3333, 0.6667, 0.5378], ["N", 0.3333, 0.1667, 0.5378], ["N", 0.5, 0.5, 0.5378], ["N", 0.6667, 0.8333, 0.5378], ["N", 0.5, 0.0, 0.5378], ["N", 0.6667, 0.3333, 0.5378], ["N", 0.8333, 0.6667, 0.5378], ["N", 0.8333, 0.1667, 0.5378], ["Ga", 0.0, 0.5, 0.4954], ["Ga", 0.1667, 0.8333, 0.4954], ["Ga", 0.0, 0.0, 0.4954], ["Ga", 0.1667, 0.3333, 0.4954], ["Ga", 0.3333, 0.6667, 0.4954], ["Ga", 0.3333, 0.1667, 0.4954], ["Ga", 0.5, 0.5, 0.4954], ["Ga", 0.6667, 0.8333, 0.4954], ["Ga", 0.5, 0.0, 0.4954], ["Ga", 0.6667, 0.3333, 0.4954], ["Ga", 0.8333, 0.6667, 0.4954], ["Ga", 0.8333, 0.1667, 0.4954], ["N", 0.1667, 0.6667, 0.4815], ["N", 0.3333, 1.0, 0.4815], ["N", 0.1667, 0.1667, 0.4815], ["N", 0.3333, 0.5, 0.4815], ["N", 0.5, 0.8333, 0.4815], ["N", 0.5, 0.3333, 0.4815], ["N", 0.6667, 0.6667, 0.4815], ["N", 0.8333, 1.0, 0.4815], ["N", 0.6667, 0.1667, 0.4815], ["N", 0.8333, 0.5, 0.4815], ["N", 0.0, 0.8333, 0.4815], ["N", 1.0, 0.3333, 0.4815], ["Ga", 0.1667, 0.6667, 0.4391], ["Ga", 0.3333, 1.0, 0.4391], ["Ga", 0.1667, 0.1667, 0.4391], ["Ga", 0.3333, 0.5, 0.4391], ["Ga", 0.5, 0.8333, 0.4391], ["Ga", 0.5, 0.3333, 0.4391], ["Ga", 0.6667, 0.6667, 0.4391], ["Ga", 0.8333, 1.0, 0.4391], ["Ga", 0.6667, 0.1667, 0.4391], ["Ga", 0.8333, 0.5, 0.4391], ["Ga", 0.0, 0.8333, 0.4391], ["Ga", 1.0, 0.3333, 0.4391], ["N", 0.0, 0.5, 0.4252], ["N", 0.1667, 0.8333, 0.4252], ["N", 0.0, 0.0, 0.4252], ["N", 0.1667, 0.3333, 0.4252], ["N", 0.3333, 0.6667, 0.4252], ["N", 0.3333, 0.1667, 0.4252], ["N", 0.5, 0.5, 0.4252], ["N", 0.6667, 0.8333, 0.4252], ["N", 0.5, 0.0, 0.4252], ["N", 0.6667, 0.3333, 0.4252], ["N", 0.8333, 0.6667, 0.4252], ["N", 0.8333, 0.1667, 0.4252], ["Ga", 0.0, 0.5, 0.3828], ["Ga", 0.1667, 0.8333, 0.3828], ["Ga", 0.0, 0.0, 0.3828], ["Ga", 0.1667, 0.3333, 0.3828], ["Ga", 0.3333, 0.6667, 0.3828], ["Ga", 0.3333, 0.1667, 0.3828], ["Ga", 0.5, 0.5, 0.3828], ["Ga", 0.6667, 0.8333, 0.3828], ["Ga", 0.5, 0.0, 0.3828], ["Ga", 0.6667, 0.3333, 0.3828], ["Ga", 0.8333, 0.6667, 0.3828], ["Ga", 0.8333, 0.1667, 0.3828], ["N", 0.1667, 0.6667, 0.369], ["N", 0.3333, 1.0, 0.369], ["N", 0.1667, 0.1667, 0.369], ["N", 0.3333, 0.5, 0.369], ["N", 0.5, 0.8333, 0.369], ["N", 0.5, 0.3333, 0.369], ["N", 0.6667, 0.6667, 0.369], ["N", 0.8333, 1.0, 0.369], ["N", 0.6667, 0.1667, 0.369], ["N", 0.8333, 0.5, 0.369], ["N", 0.0, 0.8333, 0.369], ["N", 1.0, 0.3333, 0.369], ["H", 0.3333, 1.0, 0.3469], ["H", 0.1667, 0.1667, 0.3469], ["H", 0.3333, 0.5, 0.3469], ["H", 0.5, 0.8333, 0.3469], ["H", 0.6667, 0.6667, 0.3469], ["H", 0.6667, 0.1667, 0.3469], ["H", 0.8333, 0.5, 0.3469], ["H", 0.0, 0.8333, 0.3469], ["H", 1.0, 0.3333, 0.3469], ["Ga", 0.0022, 0.501, 0.998], ["Ga", 0.1659, 0.8307, 0.9969], ["Ga", 0.9959, 0.9998, 0.998], ["Ga", 0.1629, 0.3318, 0.9993], ["Ga", 0.3306, 0.6681, 0.0019], ["Ga", 0.3247, 0.1605, 0.9987], ["Ga", 0.4931, 0.4965, 0.0004], ["Ga", 0.6617, 0.8316, 0.0004], ["Ga", 0.4947, 0.9979, 0.0013], ["Ga", 0.6638, 0.3362, 0.0026], ["Ga", 0.8308, 0.666, 0.9986], ["Ga", 0.8295, 0.1671, 0.001], ["N", 0.1632, 0.6667, 0.0138], ["N", 0.3279, 0.9957, 0.0139], ["N", 0.1602, 0.1641, 0.0133], ["N", 0.3281, 0.4987, 0.0142], ["N", 0.499, 0.8344, 0.0146], ["N", 0.4924, 0.3298, 0.0134], ["N", 0.6634, 0.6637, 0.0135], ["N", 0.8291, 0.9994, 0.0133], ["N", 0.6626, 0.1665, 0.0144], ["N", 0.8353, 0.5028, 0.0128], ["N", 0.9996, 0.8333, 0.0117], ["N", 0.9959, 0.3334, 0.0138], ["Ga", 0.1657, 0.6671, 0.056], ["Ga", 0.3319, 0.999, 0.0559], ["Ga", 0.1656, 0.1662, 0.0556], ["Ga", 0.3323, 0.4994, 0.0564], ["Ga", 0.5003, 0.8337, 0.0567], ["Ga", 0.498, 0.3324, 0.0562], ["Ga", 0.6666, 0.6661, 0.056], ["Ga", 0.8334, 0.0, 0.056], ["Ga", 0.6663, 0.1662, 0.0567], ["Ga", 0.835, 0.5014, 0.0558], ["Ga", 0.0008, 0.8338, 0.055], ["Ga", 0.0, 0.334, 0.056], ["N", 0.0, 0.5, 0.0701], ["N", 0.1667, 0.8333, 0.0701], ["N", 0.0, 0.0, 0.0701], ["N", 0.1667, 0.3333, 0.0701], ["N", 0.3333, 0.6667, 0.0701], ["N", 0.3333, 0.1667, 0.0701], ["N", 0.5, 0.5, 0.0701], ["N", 0.6667, 0.8333, 0.0701], ["N", 0.5, 0.0, 0.0701], ["N", 0.6667, 0.3333, 0.0701], ["N", 0.8333, 0.6667, 0.0701], ["N", 0.8333, 0.1667, 0.0701], ["Ga", 0.0, 0.5, 0.1125], ["Ga", 0.1667, 0.8333, 0.1125], ["Ga", 0.0, 0.0, 0.1125], ["Ga", 0.1667, 0.3333, 0.1125], ["Ga", 0.3333, 0.6667, 0.1125], ["Ga", 0.3333, 0.1667, 0.1125], ["Ga", 0.5, 0.5, 0.1125], ["Ga", 0.6667, 0.8333, 0.1125], ["Ga", 0.5, 0.0, 0.1125], ["Ga", 0.6667, 0.3333, 0.1125], ["Ga", 0.8333, 0.6667, 0.1125], ["Ga", 0.8333, 0.1667, 0.1125], ["N", 0.1667, 0.6667, 0.1264], ["N", 0.3333, 1.0, 0.1264], ["N", 0.1667, 0.1667, 0.1264], ["N", 0.3333, 0.5, 0.1264], ["N", 0.5, 0.8333, 0.1264], ["N", 0.5, 0.3333, 0.1264], ["N", 0.6667, 0.6667, 0.1264], ["N", 0.8333, 1.0, 0.1264], ["N", 0.6667, 0.1667, 0.1264], ["N", 0.8333, 0.5, 0.1264], ["N", 0.0, 0.8333, 0.1264], ["N", 1.0, 0.3333, 0.1264], ["Ga", 0.1667, 0.6667, 0.1688], ["Ga", 0.3333, 1.0, 0.1688], ["Ga", 0.1667, 0.1667, 0.1688], ["Ga", 0.3333, 0.5, 0.1688], ["Ga", 0.5, 0.8333, 0.1688], ["Ga", 0.5, 0.3333, 0.1688], ["Ga", 0.6667, 0.6667, 0.1688], ["Ga", 0.8333, 1.0, 0.1688], ["Ga", 0.6667, 0.1667, 0.1688], ["Ga", 0.8333, 0.5, 0.1688], ["Ga", 0.0, 0.8333, 0.1688], ["Ga", 1.0, 0.3333, 0.1688], ["N", 0.0, 0.5, 0.1827], ["N", 0.1667, 0.8333, 0.1827], ["N", 0.0, 0.0, 0.1827], ["N", 0.1667, 0.3333, 0.1827], ["N", 0.3333, 0.6667, 0.1827], ["N", 0.3333, 0.1667, 0.1827], ["N", 0.5, 0.5, 0.1827], ["N", 0.6667, 0.8333, 0.1827], ["N", 0.5, 0.0, 0.1827], ["N", 0.6667, 0.3333, 0.1827], ["N", 0.8333, 0.6667, 0.1827], ["N", 0.8333, 0.1667, 0.1827], ["Ga", 0.0, 0.5, 0.2251], ["Ga", 0.1667, 0.8333, 0.2251], ["Ga", 0.0, 0.0, 0.2251], ["Ga", 0.1667, 0.3333, 0.2251], ["Ga", 0.3333, 0.6667, 0.2251], ["Ga", 0.3333, 0.1667, 0.2251], ["Ga", 0.5, 0.5, 0.2251], ["Ga", 0.6667, 0.8333, 0.2251], ["Ga", 0.5, 0.0, 0.2251], ["Ga", 0.6667, 0.3333, 0.2251], ["Ga", 0.8333, 0.6667, 0.2251], ["Ga", 0.8333, 0.1667, 0.2251], ["N", 0.1667, 0.6667, 0.239], ["N", 0.3333, 1.0, 0.239], ["N", 0.1667, 0.1667, 0.239], ["N", 0.3333, 0.5, 0.239], ["N", 0.5, 0.8333, 0.239], ["N", 0.5, 0.3333, 0.239], ["N", 0.6667, 0.6667, 0.239], ["N", 0.8333, 1.0, 0.239], ["N", 0.6667, 0.1667, 0.239], ["N", 0.8333, 0.5, 0.239], ["N", 0.0, 0.8333, 0.239], ["N", 1.0, 0.3333, 0.239], ["H", 0.3333, 1.0, 0.2611], ["H", 0.1667, 0.1667, 0.2611], ["H", 0.3333, 0.5, 0.2611], ["H", 0.5, 0.8333, 0.2611], ["H", 0.6667, 0.6667, 0.2611], ["H", 0.6667, 0.1667, 0.2611], ["H", 0.8333, 0.5, 0.2611], ["H", 0.0, 0.8333, 0.2611], ["H", 1.0, 0.3333, 0.2611], ["Hf", 0.3691, 0.4429, 0.8309], ["O", 0.0498, 0.5636, 0.7086], ["O", 0.6378, 0.2596, 0.8369], ["O", 0.9296, 0.2734, 0.7012], ["O", 0.6124, 0.6955, 0.9119], ["Hf", 0.6839, 0.4901, 0.8364], ["Nb", 0.258, 0.8678, 0.871], ["O", 0.8206, 0.6761, 0.9578], ["O", 0.3519, 0.8071, 0.779], ["O", 0.8289, 0.488, 0.8622], ["O", 0.1974, 0.9705, 0.895], ["O", 0.3185, 0.5823, 0.9133], ["Nb", 0.6442, 0.1866, 0.9427], ["O", 0.2036, 0.0709, 0.822], ["O", 0.492, 0.1124, 0.7243], ["O", 0.807, 0.7302, 0.8409], ["Nb", 0.1129, 0.962, 0.6686], ["O", 0.9808, 0.9672, 0.646], ["O", 0.4169, 0.3172, 0.6938], ["O", 0.151, 0.8413, 0.6478], ["O", 0.3324, 0.6044, 0.8132], ["O", 0.6361, 0.6559, 0.7055], ["O", 0.0002, 0.1848, 0.906], ["O", 0.7466, 0.2419, 0.9065], ["O", 0.5495, 0.5802, 0.8526], ["Nb", 0.8857, 0.4352, 0.6905], ["O", 0.0813, 0.7847, 0.8404], ["O", 0.7647, 0.9938, 0.6956], ["O", 0.3429, 0.8503, 0.9068], ["O", 0.7377, 0.4849, 0.6854], ["O", 0.6914, 0.2407, 0.6826], ["Hf", 0.301, 0.9945, 0.9322], ["Nb", 0.7326, 0.1049, 0.7845], ["Nb", 0.7103, 0.0872, 0.6711], ["O", 0.6451, 0.8088, 0.9598], ["Hf", 0.0233, 0.5341, 0.8657], ["O", 0.6363, 0.8986, 0.7914], ["Nb", 0.604, 0.2412, 0.8783], ["O", 0.8917, 0.9296, 0.7347], ["O", 0.3651, 0.1435, 0.7785], ["Hf", 0.1786, 0.1304, 0.7818], ["O", 0.5229, 0.4933, 0.6469], ["Hf", 0.6182, 0.6009, 0.7479], ["O", 0.4932, 0.1566, 0.9173], ["O", 0.2031, 0.317, 0.802], ["Hf", 0.1805, 0.6525, 0.9279], ["O", 0.432, 0.0803, 0.8652], ["O", 0.4636, 0.4973, 0.9605], ["Hf", 0.5859, 0.312, 0.7135], ["Hf", 0.894, 0.5165, 0.7691], ["Hf", 0.229, 0.6071, 0.7312], ["O", 0.501, 0.0182, 0.9607], ["Hf", 0.9951, 0.3147, 0.9364], ["O", 0.1081, 0.5049, 0.7657], ["Nb", 0.9333, 0.1273, 0.7222], ["O", 0.8272, 0.6559, 0.7483], ["O", 0.0592, 0.7242, 0.776], ["O", 0.1843, 0.9887, 0.747], ["O", 0.8917, 0.1418, 0.806], ["O", 0.0316, 0.5048, 0.9579], ["Hf", 0.9999, 0.899, 0.8284], ["O", 0.5747, 0.3828, 0.8803], ["Nb", 0.6747, 0.6356, 0.6671], ["O", 0.9417, 0.9672, 0.9588], ["Nb", 0.6941, 0.755, 0.8709], ["O", 0.2126, 0.3506, 0.6471], ["Nb", 0.8087, 0.8146, 0.9382], ["O", 0.7728, 0.0956, 0.7466], ["O", 0.846, 0.3164, 0.7829], ["O", 0.5501, 0.9882, 0.6474], ["O", 0.7911, 0.3994, 0.7318], ["O", 0.9819, 0.0387, 0.8531], ["Nb", 0.2554, 0.3194, 0.6847], ["O", 0.2551, 0.3261, 0.8641], ["O", 0.8149, 0.1848, 0.9598], ["O", 0.0358, 0.849, 0.7028], ["O", 0.3312, 0.9144, 0.8276], ["O", 0.1809, 0.8139, 0.9564], ["O", 0.0153, 0.3355, 0.8488], ["O", 0.2746, 0.1237, 0.6511], ["O", 0.0277, 0.5238, 0.8178], ["O", 0.8502, 0.158, 0.6441], ["O", 0.567, 0.6168, 0.7903], ["Nb", 0.4605, 0.6355, 0.9391], ["O", 0.9485, 0.4635, 0.6511], ["Hf", 0.1932, 0.7208, 0.8098], ["O", 0.2544, 0.4632, 0.7054], ["O", 0.064, 0.1947, 0.7522], ["Nb", 0.9893, 0.8437, 0.7441], ["O", 0.2878, 0.1157, 0.9609], ["O", 0.668, 0.3389, 0.9622], ["O", 0.6558, 0.7791, 0.6478], ["O", 0.5431, 0.4077, 0.745], ["O", 0.2955, 0.8064, 0.7259], ["Hf", 0.4342, 0.1297, 0.8192], ["Nb", 0.0622, 0.2148, 0.8686], ["O", 0.4716, 0.345, 0.8221], ["O", 0.7644, 0.5101, 0.7982], ["O", 0.0873, 0.6969, 0.8953], ["Hf", 0.3656, 0.9778, 0.7519], ["O", 0.1383, 0.3206, 0.9603], ["O", 0.2278, 0.6844, 0.8544], ["O", 0.5499, 0.0869, 0.7881], ["O", 0.0537, 0.4571, 0.9041], ["O", 0.3487, 0.6924, 0.962], ["O", 0.8381, 0.6785, 0.6462], ["Hf", 0.0321, 0.3538, 0.8009], ["O", 0.1008, 0.1395, 0.695], ["Nb", 0.4754, 0.7251, 0.7864], ["O", 0.8599, 0.8369, 0.8993], ["O", 0.6604, 0.8842, 0.8605], ["O", 0.9955, 0.9368, 0.7861], ["O", 0.4421, 0.6553, 0.7476]]}, "structure_after_r2scan": {"lattice_angstrom": [[9.567, 5.524, 0.0], [-9.567, 5.524, 0.0], [0.0, 0.0, 46.154]], "sites_fractional": [["Ga", 0.9933, 0.4919, 0.6118], ["Ga", 0.1662, 0.8345, 0.6091], ["Ga", 0.9954, 0.9953, 0.6069], ["Ga", 0.1675, 0.3306, 0.6087], ["Ga", 0.3328, 0.664, 0.6021], ["Ga", 0.3253, 0.1597, 0.6114], ["Ga", 0.4999, 0.4981, 0.6095], ["Ga", 0.666, 0.8228, 0.611], ["Ga", 0.5034, 0.9969, 0.6105], ["Ga", 0.6657, 0.3324, 0.602], ["Ga", 0.8355, 0.6686, 0.6073], ["Ga", 0.8371, 0.1645, 0.6055], ["N", 0.1624, 0.6625, 0.5963], ["N", 0.3381, 0.9998, 0.5957], ["N", 0.1644, 0.1634, 0.594], ["N", 0.3355, 0.4988, 0.5937], ["N", 0.5017, 0.8308, 0.5948], ["N", 0.494, 0.3267, 0.5955], ["N", 0.6647, 0.6596, 0.5932], ["N", 0.8272, 0.9915, 0.5937], ["N", 0.6669, 0.1652, 0.594], ["N", 0.8339, 0.4987, 0.5941], ["N", 0.0022, 0.8321, 0.5929], ["N", 0.0036, 0.3351, 0.5942], ["Ga", 0.1642, 0.6663, 0.5522], ["Ga", 0.3344, 0.0008, 0.553], ["Ga", 0.1664, 0.166, 0.5521], ["Ga", 0.3339, 0.4986, 0.5513], ["Ga", 0.5025, 0.8346, 0.5519], ["Ga", 0.4971, 0.3322, 0.552], ["Ga", 0.6663, 0.6662, 0.552], ["Ga", 0.8323, 0.9975, 0.5518], ["Ga", 0.6663, 0.1651, 0.5512], ["Ga", 0.8349, 0.5016, 0.5515], ["Ga", 0.0003, 0.8335, 0.5515], ["Ga", 0.0015, 0.3346, 0.5521], ["N", 0.0, 0.5, 0.5378], ["N", 0.1667, 0.8333, 0.5378], ["N", 0.0, 0.0, 0.5378], ["N", 0.1667, 0.3333, 0.5378], ["N", 0.3333, 0.6667, 0.5378], ["N", 0.3333, 0.1667, 0.5378], ["N", 0.5, 0.5, 0.5378], ["N", 0.6667, 0.8333, 0.5378], ["N", 0.5, 0.0, 0.5378], ["N", 0.6667, 0.3333, 0.5378], ["N", 0.8333, 0.6667, 0.5378], ["N", 0.8333, 0.1667, 0.5378], ["Ga", 0.0, 0.5, 0.4954], ["Ga", 0.1667, 0.8333, 0.4954], ["Ga", 0.0, 0.0, 0.4954], ["Ga", 0.1667, 0.3333, 0.4954], ["Ga", 0.3333, 0.6667, 0.4954], ["Ga", 0.3333, 0.1667, 0.4954], ["Ga", 0.5, 0.5, 0.4954], ["Ga", 0.6667, 0.8333, 0.4954], ["Ga", 0.5, 0.0, 0.4954], ["Ga", 0.6667, 0.3333, 0.4954], ["Ga", 0.8333, 0.6667, 0.4954], ["Ga", 0.8333, 0.1667, 0.4954], ["N", 0.1667, 0.6667, 0.4815], ["N", 0.3333, 1.0, 0.4815], ["N", 0.1667, 0.1667, 0.4815], ["N", 0.3333, 0.5, 0.4815], ["N", 0.5, 0.8333, 0.4815], ["N", 0.5, 0.3333, 0.4815], ["N", 0.6667, 0.6667, 0.4815], ["N", 0.8333, 1.0, 0.4815], ["N", 0.6667, 0.1667, 0.4815], ["N", 0.8333, 0.5, 0.4815], ["N", 0.0, 0.8333, 0.4815], ["N", 1.0, 0.3333, 0.4815], ["Ga", 0.1667, 0.6667, 0.4391], ["Ga", 0.3333, 1.0, 0.4391], ["Ga", 0.1667, 0.1667, 0.4391], ["Ga", 0.3333, 0.5, 0.4391], ["Ga", 0.5, 0.8333, 0.4391], ["Ga", 0.5, 0.3333, 0.4391], ["Ga", 0.6667, 0.6667, 0.4391], ["Ga", 0.8333, 1.0, 0.4391], ["Ga", 0.6667, 0.1667, 0.4391], ["Ga", 0.8333, 0.5, 0.4391], ["Ga", 0.0, 0.8333, 0.4391], ["Ga", 1.0, 0.3333, 0.4391], ["N", 0.0, 0.5, 0.4252], ["N", 0.1667, 0.8333, 0.4252], ["N", 0.0, 0.0, 0.4252], ["N", 0.1667, 0.3333, 0.4252], ["N", 0.3333, 0.6667, 0.4252], ["N", 0.3333, 0.1667, 0.4252], ["N", 0.5, 0.5, 0.4252], ["N", 0.6667, 0.8333, 0.4252], ["N", 0.5, 0.0, 0.4252], ["N", 0.6667, 0.3333, 0.4252], ["N", 0.8333, 0.6667, 0.4252], ["N", 0.8333, 0.1667, 0.4252], ["Ga", 0.0, 0.5, 0.3828], ["Ga", 0.1667, 0.8333, 0.3828], ["Ga", 0.0, 0.0, 0.3828], ["Ga", 0.1667, 0.3333, 0.3828], ["Ga", 0.3333, 0.6667, 0.3828], ["Ga", 0.3333, 0.1667, 0.3828], ["Ga", 0.5, 0.5, 0.3828], ["Ga", 0.6667, 0.8333, 0.3828], ["Ga", 0.5, 0.0, 0.3828], ["Ga", 0.6667, 0.3333, 0.3828], ["Ga", 0.8333, 0.6667, 0.3828], ["Ga", 0.8333, 0.1667, 0.3828], ["N", 0.1667, 0.6667, 0.369], ["N", 0.3333, 1.0, 0.369], ["N", 0.1667, 0.1667, 0.369], ["N", 0.3333, 0.5, 0.369], ["N", 0.5, 0.8333, 0.369], ["N", 0.5, 0.3333, 0.369], ["N", 0.6667, 0.6667, 0.369], ["N", 0.8333, 1.0, 0.369], ["N", 0.6667, 0.1667, 0.369], ["N", 0.8333, 0.5, 0.369], ["N", 0.0, 0.8333, 0.369], ["N", 1.0, 0.3333, 0.369], ["H", 0.3333, 1.0, 0.3469], ["H", 0.1667, 0.1667, 0.3469], ["H", 0.3333, 0.5, 0.3469], ["H", 0.5, 0.8333, 0.3469], ["H", 0.6667, 0.6667, 0.3469], ["H", 0.6667, 0.1667, 0.3469], ["H", 0.8333, 0.5, 0.3469], ["H", 0.0, 0.8333, 0.3469], ["H", 1.0, 0.3333, 0.3469], ["Ga", 0.0071, 0.5056, 0.9977], ["Ga", 0.1712, 0.8356, 0.9967], ["Ga", 0.9997, 0.0031, 0.9986], ["Ga", 0.1656, 0.3355, 0.9989], ["Ga", 0.3354, 0.6719, 0.0013], ["Ga", 0.3295, 0.1659, 0.9991], ["Ga", 0.4971, 0.5013, 0.9999], ["Ga", 0.6661, 0.8356, 0.0005], ["Ga", 0.4993, 0.0025, 0.0014], ["Ga", 0.6684, 0.3407, 0.0035], ["Ga", 0.8349, 0.6698, 0.999], ["Ga", 0.8353, 0.1715, 0.0011], ["N", 0.1683, 0.6711, 0.0135], ["N", 0.3321, 0.0001, 0.0139], ["N", 0.1641, 0.1683, 0.0133], ["N", 0.3318, 0.5022, 0.0139], ["N", 0.503, 0.8383, 0.0146], ["N", 0.4967, 0.335, 0.0136], ["N", 0.667, 0.6674, 0.0136], ["N", 0.8329, 0.003, 0.0136], ["N", 0.6674, 0.1704, 0.0146], ["N", 0.8405, 0.5073, 0.0133], ["N", 0.0042, 0.8368, 0.012], ["N", 0.0, 0.3381, 0.014], ["Ga", 0.1664, 0.6676, 0.0557], ["Ga", 0.3323, 0.9994, 0.0559], ["Ga", 0.166, 0.1669, 0.0556], ["Ga", 0.3326, 0.4998, 0.056], ["Ga", 0.5006, 0.8341, 0.0566], ["Ga", 0.4983, 0.3332, 0.0562], ["Ga", 0.6668, 0.6664, 0.0559], ["Ga", 0.8336, 0.0005, 0.056], ["Ga", 0.6668, 0.1665, 0.0567], ["Ga", 0.8361, 0.5023, 0.0559], ["Ga", 0.0015, 0.8342, 0.055], ["Ga", 0.0005, 0.3347, 0.0559], ["N", 0.0, 0.5, 0.0701], ["N", 0.1667, 0.8333, 0.0701], ["N", 0.0, 0.0, 0.0701], ["N", 0.1667, 0.3333, 0.0701], ["N", 0.3333, 0.6667, 0.0701], ["N", 0.3333, 0.1667, 0.0701], ["N", 0.5, 0.5, 0.0701], ["N", 0.6667, 0.8333, 0.0701], ["N", 0.5, 0.0, 0.0701], ["N", 0.6667, 0.3333, 0.0701], ["N", 0.8333, 0.6667, 0.0701], ["N", 0.8333, 0.1667, 0.0701], ["Ga", 0.0, 0.5, 0.1125], ["Ga", 0.1667, 0.8333, 0.1125], ["Ga", 0.0, 0.0, 0.1125], ["Ga", 0.1667, 0.3333, 0.1125], ["Ga", 0.3333, 0.6667, 0.1125], ["Ga", 0.3333, 0.1667, 0.1125], ["Ga", 0.5, 0.5, 0.1125], ["Ga", 0.6667, 0.8333, 0.1125], ["Ga", 0.5, 0.0, 0.1125], ["Ga", 0.6667, 0.3333, 0.1125], ["Ga", 0.8333, 0.6667, 0.1125], ["Ga", 0.8333, 0.1667, 0.1125], ["N", 0.1667, 0.6667, 0.1264], ["N", 0.3333, 1.0, 0.1264], ["N", 0.1667, 0.1667, 0.1264], ["N", 0.3333, 0.5, 0.1264], ["N", 0.5, 0.8333, 0.1264], ["N", 0.5, 0.3333, 0.1264], ["N", 0.6667, 0.6667, 0.1264], ["N", 0.8333, 1.0, 0.1264], ["N", 0.6667, 0.1667, 0.1264], ["N", 0.8333, 0.5, 0.1264], ["N", 0.0, 0.8333, 0.1264], ["N", 1.0, 0.3333, 0.1264], ["Ga", 0.1667, 0.6667, 0.1688], ["Ga", 0.3333, 1.0, 0.1688], ["Ga", 0.1667, 0.1667, 0.1688], ["Ga", 0.3333, 0.5, 0.1688], ["Ga", 0.5, 0.8333, 0.1688], ["Ga", 0.5, 0.3333, 0.1688], ["Ga", 0.6667, 0.6667, 0.1688], ["Ga", 0.8333, 1.0, 0.1688], ["Ga", 0.6667, 0.1667, 0.1688], ["Ga", 0.8333, 0.5, 0.1688], ["Ga", 0.0, 0.8333, 0.1688], ["Ga", 1.0, 0.3333, 0.1688], ["N", 0.0, 0.5, 0.1827], ["N", 0.1667, 0.8333, 0.1827], ["N", 0.0, 0.0, 0.1827], ["N", 0.1667, 0.3333, 0.1827], ["N", 0.3333, 0.6667, 0.1827], ["N", 0.3333, 0.1667, 0.1827], ["N", 0.5, 0.5, 0.1827], ["N", 0.6667, 0.8333, 0.1827], ["N", 0.5, 0.0, 0.1827], ["N", 0.6667, 0.3333, 0.1827], ["N", 0.8333, 0.6667, 0.1827], ["N", 0.8333, 0.1667, 0.1827], ["Ga", 0.0, 0.5, 0.2251], ["Ga", 0.1667, 0.8333, 0.2251], ["Ga", 0.0, 0.0, 0.2251], ["Ga", 0.1667, 0.3333, 0.2251], ["Ga", 0.3333, 0.6667, 0.2251], ["Ga", 0.3333, 0.1667, 0.2251], ["Ga", 0.5, 0.5, 0.2251], ["Ga", 0.6667, 0.8333, 0.2251], ["Ga", 0.5, 0.0, 0.2251], ["Ga", 0.6667, 0.3333, 0.2251], ["Ga", 0.8333, 0.6667, 0.2251], ["Ga", 0.8333, 0.1667, 0.2251], ["N", 0.1667, 0.6667, 0.239], ["N", 0.3333, 1.0, 0.239], ["N", 0.1667, 0.1667, 0.239], ["N", 0.3333, 0.5, 0.239], ["N", 0.5, 0.8333, 0.239], ["N", 0.5, 0.3333, 0.239], ["N", 0.6667, 0.6667, 0.239], ["N", 0.8333, 1.0, 0.239], ["N", 0.6667, 0.1667, 0.239], ["N", 0.8333, 0.5, 0.239], ["N", 0.0, 0.8333, 0.239], ["N", 1.0, 0.3333, 0.239], ["H", 0.3333, 1.0, 0.2611], ["H", 0.1667, 0.1667, 0.2611], ["H", 0.3333, 0.5, 0.2611], ["H", 0.5, 0.8333, 0.2611], ["H", 0.6667, 0.6667, 0.2611], ["H", 0.6667, 0.1667, 0.2611], ["H", 0.8333, 0.5, 0.2611], ["H", 0.0, 0.8333, 0.2611], ["H", 1.0, 0.3333, 0.2611], ["Hf", 0.4138, 0.4785, 0.8264], ["O", 0.0904, 0.5771, 0.7036], ["O", 0.6756, 0.2987, 0.8399], ["O", 0.9677, 0.2983, 0.7007], ["O", 0.6305, 0.7133, 0.9113], ["Hf", 0.7192, 0.5172, 0.8367], ["Nb", 0.2929, 0.8958, 0.8713], ["O", 0.8289, 0.6819, 0.9584], ["O", 0.3961, 0.8499, 0.7786], ["O", 0.8656, 0.5239, 0.8626], ["O", 0.2284, 0.996, 0.8946], ["O", 0.3324, 0.5981, 0.9127], ["Nb", 0.6592, 0.1983, 0.9441], ["O", 0.2385, 0.1033, 0.8217], ["O", 0.5243, 0.1244, 0.7256], ["O", 0.8448, 0.7645, 0.8412], ["Nb", 0.1238, 0.981, 0.6692], ["O", 0.9872, 0.9768, 0.6465], ["O", 0.44, 0.3138, 0.6955], ["O", 0.1661, 0.8632, 0.6479], ["O", 0.3646, 0.6417, 0.8114], ["O", 0.6586, 0.6691, 0.7062], ["O", 0.0463, 0.2269, 0.9038], ["O", 0.7734, 0.265, 0.9092], ["O", 0.586, 0.606, 0.8512], ["Nb", 0.9173, 0.4432, 0.6911], ["O", 0.1198, 0.8173, 0.8396], ["O", 0.7843, 0.0107, 0.696], ["O", 0.371, 0.8739, 0.9076], ["O", 0.7357, 0.4854, 0.6837], ["O", 0.718, 0.2503, 0.6852], ["Hf", 0.3221, 0.0134, 0.9327], ["Nb", 0.78, 0.1335, 0.7855], ["Nb", 0.7127, 0.0877, 0.6719], ["O", 0.6551, 0.8177, 0.96], ["Hf", 0.0567, 0.5627, 0.8646], ["O", 0.6809, 0.9222, 0.7879], ["Nb", 0.6346, 0.2737, 0.8806], ["O", 0.9144, 0.9515, 0.7358], ["O", 0.3973, 0.1426, 0.779], ["Hf", 0.2215, 0.1563, 0.781], ["O", 0.5072, 0.4841, 0.6493], ["Hf", 0.646, 0.6176, 0.7487], ["O", 0.5159, 0.1766, 0.9179], ["O", 0.2465, 0.3484, 0.7988], ["Hf", 0.1961, 0.6687, 0.9279], ["O", 0.465, 0.1135, 0.8658], ["O", 0.4742, 0.5097, 0.96], ["Hf", 0.6113, 0.3253, 0.714], ["Hf", 0.9342, 0.548, 0.7699], ["Hf", 0.2629, 0.6158, 0.7274], ["O", 0.5105, 0.0292, 0.9611], ["Hf", 0.0021, 0.3294, 0.9346], ["O", 0.1495, 0.5309, 0.7627], ["Nb", 0.963, 0.1473, 0.7223], ["O", 0.8557, 0.6813, 0.7496], ["O", 0.0997, 0.7568, 0.7735], ["O", 0.2118, 0.0186, 0.7437], ["O", 0.9423, 0.1759, 0.806], ["O", 0.0421, 0.5172, 0.9577], ["Hf", 0.0372, 0.9316, 0.8285], ["O", 0.6102, 0.4175, 0.8834], ["Nb", 0.678, 0.6234, 0.6685], ["O", 0.9503, 0.9741, 0.9595], ["Nb", 0.7254, 0.7795, 0.8709], ["O", 0.2122, 0.3584, 0.6464], ["Nb", 0.8192, 0.8214, 0.9387], ["O", 0.8129, 0.1322, 0.7459], ["O", 0.8912, 0.3474, 0.7817], ["O", 0.5478, 0.9922, 0.6485], ["O", 0.8345, 0.4372, 0.7302], ["O", 0.0201, 0.0689, 0.854], ["Nb", 0.291, 0.3304, 0.6806], ["O", 0.2987, 0.363, 0.8605], ["O", 0.8269, 0.1917, 0.9603], ["O", 0.0523, 0.8666, 0.7026], ["O", 0.3723, 0.9435, 0.8291], ["O", 0.1961, 0.8294, 0.9563], ["O", 0.0589, 0.3735, 0.8472], ["O", 0.2884, 0.148, 0.6507], ["O", 0.0653, 0.559, 0.8149], ["O", 0.8491, 0.1588, 0.6442], ["O", 0.5784, 0.6264, 0.7904], ["Nb", 0.4752, 0.6489, 0.9381], ["O", 0.9559, 0.469, 0.6502], ["Hf", 0.2375, 0.7555, 0.8102], ["O", 0.296, 0.4723, 0.7029], ["O", 0.0987, 0.2162, 0.7507], ["Nb", 0.0161, 0.8688, 0.7447], ["O", 0.3038, 0.1325, 0.9609], ["O", 0.6799, 0.349, 0.9635], ["O", 0.6532, 0.7696, 0.6485], ["O", 0.5772, 0.4255, 0.7464], ["O", 0.3218, 0.8138, 0.7236], ["Hf", 0.4773, 0.1591, 0.8203], ["Nb", 0.1076, 0.2515, 0.8665], ["O", 0.5094, 0.3707, 0.8206], ["O", 0.803, 0.5401, 0.7986], ["O", 0.1191, 0.725, 0.8942], ["Hf", 0.3756, 0.9832, 0.7481], ["O", 0.1379, 0.3291, 0.9603], ["O", 0.2618, 0.7114, 0.8542], ["O", 0.6164, 0.1291, 0.7959], ["O", 0.068, 0.4819, 0.9039], ["O", 0.3607, 0.7023, 0.9618], ["O", 0.841, 0.6813, 0.6462], ["Hf", 0.0773, 0.389, 0.7992], ["O", 0.1312, 0.1572, 0.6936], ["Nb", 0.5095, 0.7583, 0.7839], ["O", 0.8824, 0.852, 0.9006], ["O", 0.6921, 0.9102, 0.8614], ["O", 0.0348, 0.9657, 0.7855], ["O", 0.4751, 0.6821, 0.7461]]}, "definitions": "The barrier for holes is the channel's valence edge less the insulator's, and that for electrons is the insulator's conduction edge less the channel's. By our own rule, the glass's valence edge passes over one filled level for every 20 anions, which in oxides usually puts it 0.2 to 0.7 eV under the highest, and with nitrogen can put it further. Its conduction edge passes over up to as many empty levels that are spread over fewer than ten atoms.", "run_times": ["r²SCAN and HSE06 on the channel's crystal (4 atoms): 11 s on 16 vCPUs (Intel Xeon).", "melt, quench and vibrations of the glass with PET-MAD, 6 runs (104 atoms): 812 to 905 s each on 4 vCPUs (Intel Xeon).", "r²SCAN relaxation of the glass in the DFT code, 6 runs (104 atoms): 256 to 833 s each on 16 vCPUs (AMD EPYC, Intel Xeon).", "levels of the glass in the DFT code, once with HSE06 and twice with dielectric-dependent PBE0, 6 runs (104 atoms): 394 to 778 s each on 16 vCPUs (AMD EPYC, Intel Xeon).", "melt and quench of the insulator on the channel with PET-MAD, 10 runs (281 atoms): 867 to 1,239 s each on 16 vCPUs (AMD EPYC, Intel Xeon).", "r²SCAN relaxation of the stack in the DFT code, 10 runs (371 atoms): 460 to 1,117 s each on 16 vCPUs (AMD EPYC, Intel Xeon)."]}